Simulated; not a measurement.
{"formula": "Ba4SrPa3O12", "space_group": "Im-3m", "property": "orbital make-up of the electronic states", "method": {"name": "r²SCAN, with Löwdin's projections of the states", "program": "our DFT code", "known_error": "In our tests on 61 crystals, our DFT code and VASP agreed within 0.05 eV on a centre and 1 point on a share nine times in ten, but another choice of orbitals often changes a share by 10 to 60% of itself, and typically moves a centre by 0.1 eV, or by 0.3 for an early metal's d and 0.7 for a metal's p."}, "notes": ["Our DFT code projects the states on free atoms' orbitals, made orthogonal by Löwdin's method, and our own script averages over energy, so counts and shares are approximate.", "A shell's centre is the mean energy of the middle 80% of its filled states, over all its element's atoms, and its marks are the means around their 10% and 90% points. Its count includes its share of the bonds, so a formally empty shell has one too.", "What a shell has below the lowest energy that is counted, as in the 2s bands of N, O and F, is left out, so its count can be short.", "Energies are from the Fermi level, and states are counted down to −12 eV, or −17 for Ba 5p. A shell may have gaps between its marks, so its centre is a mean and needn't be a level. Weight in a distant band can pull a mark far out, and the centre too.", "In reality the 5f states of Pa are much changed by spin–orbit coupling and by correlation, which are left out, so their figures are only a rough guide.", "Densities of states are of both spins, and are converged to about 5%, except beside narrow peaks and in dips. Those at the Fermi level are averaged over about 0.1 eV, so beside a steep edge they take in its tail.", "The rest of the states lies in shells that aren't named, such as most elements' outer s, or in no orbital, as between the atoms. Most metals' empty p shells aren't projected on, so their neighbours' counts and shares take in part of that weight.", "The empty d shells of Ba and Sr are projected on for the shares, and not for the counts.", "The d shells of Ba, Sr and Pa are wide enough to take in part of the neighbours' states, so their weight in the filled states and at the Fermi level can be too high.", "These states are calculated without spin–orbit coupling, which would split Ba 5p.", "The remaining notes are on the crystal's structure and ground state.", "Few compounds of Pa have been made, so a missing competing phase is likelier than usual.", "r²SCAN can give a metal moments that are too large, or that the real one lacks, and can choose the wrong order."], "caution": "The crystal's structure or ground state is in some doubt; see the notes after the results.", "values": {"filled_shells": {"Ba 5p": {"electrons_per_atom": 5.9, "centre_eV": -15.77, "lower_mark_eV": -15.9, "upper_mark_eV": -15.7}, "Pa 6d": {"electrons_per_atom": 1.7, "centre_eV": -6.58, "lower_mark_eV": -7.2, "upper_mark_eV": -5.7}, "Pa 5f": {"electrons_per_atom": 1.7, "centre_eV": -4.5, "lower_mark_eV": -6.2, "upper_mark_eV": 0.0}, "O 2p": {"electrons_per_atom": 4.9, "centre_eV": -5.56, "lower_mark_eV": -6.8, "upper_mark_eV": -4.3}}, "states_at_the_fermi_level_per_eV_per_atom": 0.66, "mean_states_per_eV_per_atom_in_ranges_from_the_fermi_level": {"−1.5 to 0 eV": 0.033, "−0.3 to 0 eV": 0.17, "0 to 0.3 eV": 0.33, "0 to 1.5 eV": 0.93}, "shares_at_the_fermi_level_percent": {"Pa 5f": 95, "Ba 5d": 4, "the rest": 1}, "states_at_the_fermi_level_per_eV_per_atom_of_its_element": {"Ba 5d": 0.14, "Sr 4d": 0.003, "Pa 6d": 0.004, "Pa 5f": 4.17, "O 2p": 0.003}}, "structure": {"cell": {"a": 8.972}, "sites": [["Ba", "8c", 0.25, 0.25, 0.25], ["Sr", "2a", 0, 0, 0], ["Pa", "6b", 0, 0.5, 0.5], ["O", "12d", 0.25, 0, 0.5], ["O", "12e", 0.2669, 0, 0]], "relaxed_in": "r²SCAN", "starting_structure": "a calculated one from the Alexandria database"}, "ground_state": {"method": "r²SCAN", "program": "our DFT code", "energy_above_hull_meV_per_atom": 44, "magnetic_order": "ferrimagnetic", "kind_of_order_is_decided_in_this_method": false}, "notes_on_the_results": {"notes": ["Within 1.5 eV of the Fermi level the density of states, per eV and atom and averaged over about 0.1 eV, is highest (1.94) at +0.90 eV. Unaveraged, it is under 0.002, as in a gap or a very light band, from about −3.58 to −0.13 eV.", "The remaining notes are on the crystal's structure and ground state.", "The magnetic order is undecided, since the lowest states are too close to rank with confidence.", "The ground state's Fermi level lies less than 0.1 eV above a gap of about 3.5 eV, with 1 electron between them for every 20 atoms. A functional without exact exchange, or a high symmetry, can spread out a carrier that the real crystal traps. r²SCAN puts the filled 5f levels of protactinium too high and the empty ones too low, which can close a gap, and then makes its magnetic order unreliable. Such salts are usually insulators, so the real crystal may well have a gap."]}, "run_times": {"this_property": ["Our DFT code, r²SCAN single point with density of states, 2 runs (20 atoms, 6×6×6 k-mesh, 11×11×11 k-mesh for the density of states, spin-polarised): 2.9 to 3.1 min each on 16 vCPUs (Intel Xeon).", "Of these, the runs added for the analysis of the shells (methods run: r²SCAN) used 49 vCPU-minutes.", "Of these, the runs added for the analysis of the Fermi level (methods run: r²SCAN) used 47 vCPU-minutes.", "A calculation may also rest on runs that weren't added for it."]}}